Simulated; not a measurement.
{"formula": "Sr2MgSb2", "space_group": "Cmc2_1", "property": "point defect", "of": {"defect": "La on Sr's site", "site": ["Sr", "4a", 0, 0.0293, 0]}, "method": {"name": "HSE06 supercell at one k-point, with the atoms held where r²SCAN+rVV10 left them after a search in PBEsol, and corrected for its size", "program": "VASP 6.6.1, with our DFT code for the band gap and the permittivities, and pydefect 0.10.1 for the correction"}, "notes": ["Charges from +1 to −1 were calculated, in a supercell of 50 atoms whose images lie 12.2 Å apart. There, at one mean-value k-point, away from Γ, VASP relaxed twelve defect structures with PBEsol, and then, with r²SCAN+rVV10, the best at each charge that the defect held. A relaxation stops, often at its first step in the second functional, once it is predicted to gain under 4 meV more in the first or 8 meV in the second, and that gain is counted. One that runs out of steps may have up to 50 meV left. The size correction (after Kumagai and Oba) uses a static permittivity of 13.9 to 14.4 by axis. Of two sites it is on the one that is lowest at a charge of +1, by 0.15 eV in PBEsol. Its other charges were started only there, and on another site its levels may differ.", "Where La has a partly filled d or f shell, its levels are less sure, since its structures and spins come from semilocal functionals, and a hybrid too can misplace such a shell.", "Only the nearest neighbours are listed, so longer bonds may be left out.", "A shallow level's depth isn't the hybrid's own, since the model takes its mass and permittivity from the study in r²SCAN.", "The remaining notes are on the crystal's structure and ground state.", "Without spin–orbit coupling, a narrow gap in r²SCAN+rVV10 of a compound of Sb, Te, Hg or Tl can be too wide as well as too narrow.", "With spin–orbit coupling a gap in r²SCAN+rVV10 is usually too narrow, so it needn't be nearer the real one than the gap without."], "structure": {"cell": {"a": 4.766, "b": 17.834, "c": 7.938}, "sites": [["Sr", "4a", 0, 0.0293, 0], ["Sr", "4a", 0, 0.2027, 0.3264], ["Mg", "4a", 0, 0.4051, 0.1545], ["Sb", "4a", 0, 0.1713, 0.7423], ["Sb", "4a", 0, 0.4364, 0.7891]], "relaxed_in": "r²SCAN+rVV10", "starting_structure": "a calculated one, made by putting other elements into a structure from the Materials Project or the Crystallography Open Database and relaxing it with the learned potential PET-OMat"}, "values": {"host_band_gap_eV": 1.36, "stable_charges": [1, 0], "transition_levels": [{"charges": "+1/0", "above_valence_band_eV": 1.34, "below_conduction_band_eV": 0.02, "kind": "shallow donor"}]}, "ground_state": {"method": "r²SCAN+rVV10", "program": "our DFT code", "energy_above_hull_meV_per_atom": 0, "magnetic_order": "none"}, "notes_on_the_results": {"notes": ["VASP then ran HSE06 on two of the defect's structures and on the perfect cell, with the atoms held. Those are the states that were stable in r²SCAN or might become so, with any other spin that lay lowest in PBEsol but that neither of the two could hold, and the hybrid hasn't tested any other charge. The valence-band top is the perfect cell's highest level, moved by r²SCAN's step from its k-point to the true top, and the gap of 1.4 eV is HSE06's by our DFT code. These values leave out spin–orbit coupling, which narrows the ground state's gap by 0.16 eV.", "As the Fermi level rises through the gap, the defect's charge goes from +1 to 0. (+1/0) is shallow: no deeper state of its electron was found, and a hydrogen-like model with a calculated band mass of 0.31 free-electron masses binds it by roughly 0.021 eV. No negative state was found to be stable in the gap.", "Counting from the valence-band top, the study from r²SCAN+rVV10's energies, in the same gap, has (+1/0) shallow, about 0.021 eV from the conduction-band bottom by a hydrogen-like model.", "At a charge of +1, it has 5 Sb at 3.18 to 3.31 Å and 4 Mg at 3.47 to 3.85 Å, where Sr had 5 Sb at 3.26 to 3.36 Å and 4 Mg at 3.48 to 3.82 Å."], "on_the_method": {"known_error": "Twenty donors' levels were 0.13 eV from measured ones on average, but the eight deeper than 0.1 eV were 0.3 off and the worst 1.2."}}, "run_times": {"this_property": ["Our DFT code, r²SCAN single point, 2 runs (10 atoms): 13 s (36 k-points) and 25 s (144 k-points) on 4 vCPUs (AMD EPYC).", "Our DFT code, r²SCAN single point with band energies, 3 runs (10 atoms, 36 k-points): from 17 s (bands at 11 k-points) to 43 s (bands at 62 k-points) on 4 vCPUs (AMD EPYC), summing to 80 s.", "Our DFT code, HSE06 single point with band energies (10 atoms, 48 k-points, bands at 2 k-points): 97 s on 16 vCPUs (Intel Xeon).", "Our DFT code, r²SCAN single point with band energies (10 atoms, 72 k-points, bands at 4 k-points): 14 s on 4 vCPUs (Intel Xeon).", "Our DFT code, r²SCAN DFPT Γ-point phonons, permittivity and Born charges with their ground state (10 atoms, 80 k-points, 270-point k-mesh for the density and further k-points of its own for the field's response): 3.3 min on 16 vCPUs (Intel Xeon).", "pydefect, finite-size charge corrections, 14 runs: 2 to 4 s each on 4 vCPUs (Intel Xeon), summing to 43 s.", "Its runs, timed or not, include those on the perfect crystal, and the semilocal search for the defect's structures."]}}